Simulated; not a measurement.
{"material": "amorphous Si₇₆Al₂₄ oxynitride with 57% N", "family": "silicate glasses and oxynitrides", "design": {"base": "Si", "second": "Al", "second_percent": 24, "third": null, "third_percent": 0, "fourth": null, "fourth_percent": 0, "nitrogen": 57}, "nominal_atomic_percent": {"Al": 9.74, "N": 33.86, "O": 25.54, "Si": 30.86}, "method": "One cell of this glass, which learned potentials quenched from the melt and DFT then relaxed. One cell's values scatter about the glass's. Springs kept the hot anions from pairing. So fast a quench leaves more disorder than a real glass has, and the composition may really crystallise or unmix. VASP then calculated the cells in r²SCAN+rVV10 at one k-point, without spin. A learned potential proposes how the ions follow a strain or a field, and directions in which it slides are pinned. That can leave one cell's modulus a fifth too high. The moduli are Voigt's averages, an upper bound. Neighbours are counted within 1.32 times the cation's usual distance to its three nearest anions, and their means are over the cations. The mean bond length averages each kind of bond's median. The formation energy is from the elements' crystals and molecules, with no correction. The electrons' responses are plain r²SCAN's. The spectrum is of independent electrons on a finer mesh, with the empty bands raised by HSE06's shift. Tauc's line is fitted where α is 30,000 to 200,000 per cm, and no gap is given where it ends well below the cells' lowest transitions. The index is at 633 nm, from ε∞ in a finite field, with that spectrum's dispersion.", "check_against_measurements": {"summary": "Against measurements on dense films and bulk glasses of oxides and oxynitrides, this method's mean error, and its root-mean-square error in a change, were: density 1% low and 5% (45 cases); Young's modulus 18% low and 21% (29 cases); index 1% high and 3% (34 cases); dielectric constant κ 3% low and 37% (76 cases); Tauc gap 13% low and 23% (31 cases, and 1 with no value). Over amorphous materials of all sorts, they were 1% high and 2% for 50 bond lengths, and 1% high and 13% for 53 coordination numbers. No formation energy or thermal conductivity was compared.", "properties": {"density": {"bar": "met", "least_change_taken_as_resolved": "12%"}, "Young's modulus": {"bar": "missed, with an error in a change of 21% (23% among films), against a bar of 11% and 64% for predicting no change", "least_change_taken_as_resolved": "26%"}, "refractive index": {"bar": "missed, with an error in a change of 4.1% among films, against a bar of 3.5% and 19% for predicting no change", "least_change_taken_as_resolved": "7%"}, "dielectric constant κ": {"bar": "missed, with an error in a change of 37% (45% among films), against a bar of 15% and 90% for predicting no change", "least_change_taken_as_resolved": "45%"}, "Tauc gap": {"bar": "missed, with an error in a change of 23%, against a bar of 9% and 39% for predicting no change", "least_change_taken_as_resolved": "26%"}, "mean bond length": {"bar": "missed, with an error in a change of 2.7% among films, against a bar of 2% and 22% for predicting no change", "least_change_taken_as_resolved": "4%"}, "mean coordination number": {"bar": "missed, with an error in a change of 13% (15% among films), against a bar of 10% and 69% for predicting no change", "least_change_taken_as_resolved": "17%"}}}, "atoms_in_the_cell": {"Al": 9, "N": 33, "O": 24, "Si": 30}, "density_g_per_cm3": 2.897, "youngs_modulus_gpa": 187.47, "mean_coordination": 4.051, "mean_bond_length_angstrom": 1.734, "formation_energy_ev_per_atom": -1.849, "static_dielectric_constant": 7.195, "refractive_index": 1.833, "tauc_gap_ev": 5.016, "bulk_modulus_gpa": 129.789, "shear_modulus_gpa": 74.436, "electronic_dielectric_constant": 3.288, "hse06_gap_between_levels_at_gamma_ev": 4.896, "failures": [], "structure_from_the_learned_potential": {"cubic_cell_side_angstrom": 10.356, "positions_angstrom": {"Al": [[8.883, 6.775, 6.657], [10.066, 0.894, 3.235], [7.61, 7.068, 0.961], [4.113, 1.23, 7.185], [10.232, 7.956, 9.307], [0.445, 4.267, 4.87], [8.005, 5.027, 4.752], [1.14, 6.576, 6.563], [2.488, 2.126, 2.179]], "N": [[4.169, 4.058, 5.139], [9.979, 8.441, 3.584], [3.05, 6.173, 1.54], [0.093, 0.933, 7.533], [2.56, 5.423, 6.864], [1.45, 8.213, 5.722], [7.331, 4.144, 9.212], [1.445, 2.981, 5.763], [8.203, 1.256, 3.625], [3.042, 3.813, 2.213], [6.427, 1.812, 10.248], [0.489, 4.808, 1.208], [2.637, 0.351, 6.549], [3.929, 9.256, 4.667], [8.328, 3.225, 1.568], [5.319, 1.36, 5.218], [4.646, 0.428, 8.78], [7.267, 7.711, 7.312], [7.685, 5.244, 6.647], [0.808, 7.632, 0.835], [3.709, 1.52, 0.831], [3.248, 8.97, 10.328], [2.76, 6.76, 9.267], [6.789, 3.654, 4.281], [7.428, 8.382, 2.261], [7.53, 0.177, 8.058], [4.971, 4.163, 0.306], [0.403, 0.403, 4.856], [3.715, 8.062, 7.274], [9.308, 3.896, 3.795], [5.714, 0.204, 3.021], [5.248, 5.744, 8.108], [8.806, 6.275, 2.184]], "O": [[8.567, 2.699, 7.135], [0.584, 2.385, 2.411], [7.115, 9.743, 5.379], [1.902, 0.807, 9.556], [1.398, 8.904, 8.441], [0.38, 10.292, 1.901], [8.97, 1.994, 9.575], [6.207, 9.566, 0.294], [4.75, 8.267, 2.251], [5.241, 5.338, 2.904], [3.022, 1.184, 3.502], [9.801, 9.656, 9.542], [3.483, 6.698, 4.163], [3.548, 2.846, 7.452], [10.174, 5.656, 5.793], [9.256, 8.804, 6.27], [8.117, 6.809, 4.668], [9.022, 6.859, 10.137], [2.247, 8.564, 2.702], [1.32, 5.236, 3.707], [10.241, 6.93, 7.859], [6.086, 3.148, 6.903], [6.246, 6.393, 0.206], [5.6, 6.349, 5.443]], "Si": [[0.129, 9.098, 5.132], [7.686, 9.248, 6.818], [4.226, 4.904, 1.694], [3.394, 0.302, 10.032], [6.804, 0.547, 4.308], [7.448, 3.809, 7.509], [4.943, 2.476, 0.295], [2.902, 9.057, 6.04], [5.569, 3.08, 5.331], [4.313, 0.454, 4.057], [2.877, 3.811, 6.334], [1.181, 1.275, 6.124], [1.909, 5.057, 2.239], [3.626, 6.299, 7.846], [7.932, 2.89, 3.304], [9.902, 3.704, 2.13], [7.812, 2.85, 10.322], [0.709, 8.776, 2.26], [6.032, 9.255, 1.94], [10.013, 6.297, 1.04], [2.585, 7.394, 0.5], [2.943, 8.389, 8.731], [4.603, 5.56, 4.423], [6.276, 0.275, 9.377], [6.339, 6.378, 6.897], [0.705, 0.015, 8.812], [8.543, 7.559, 3.274], [8.884, 1.38, 8.049], [3.633, 8.133, 3.431], [5.962, 5.154, 9.591]]}}, "structure_relaxed_by_dft": {"cubic_cell_side_angstrom": 10.345, "positions_angstrom": {"Al": [[8.867, 6.777, 6.642], [10.051, 0.893, 3.236], [7.599, 7.078, 0.956], [4.117, 1.233, 7.168], [10.214, 7.947, 9.292], [0.439, 4.257, 4.865], [8.001, 5.021, 4.744], [1.131, 6.564, 6.558], [2.483, 2.118, 2.181]], "N": [[4.162, 4.05, 5.132], [9.977, 8.414, 3.575], [3.049, 6.164, 1.54], [0.098, 0.927, 7.524], [2.552, 5.418, 6.855], [1.449, 8.196, 5.719], [7.335, 4.15, 9.204], [1.438, 2.975, 5.76], [8.194, 1.254, 3.637], [3.046, 3.801, 2.191], [6.429, 1.817, 10.235], [0.487, 4.802, 1.2], [2.64, 0.347, 6.537], [3.928, 9.237, 4.66], [8.322, 3.216, 1.566], [5.299, 1.349, 5.243], [4.643, 0.456, 8.779], [7.254, 7.705, 7.301], [7.676, 5.244, 6.634], [0.803, 7.621, 0.836], [3.714, 1.505, 0.852], [3.249, 8.962, 10.323], [2.761, 6.754, 9.259], [6.779, 3.645, 4.287], [7.427, 8.395, 2.259], [7.53, 0.182, 8.047], [4.966, 4.155, 0.289], [0.4, 0.395, 4.854], [3.712, 8.049, 7.265], [9.292, 3.894, 3.788], [5.702, 0.219, 3.024], [5.243, 5.734, 8.101], [8.785, 6.272, 2.178]], "O": [[8.571, 2.704, 7.12], [0.59, 2.387, 2.422], [7.108, 9.724, 5.37], [1.896, 0.809, 9.558], [1.397, 8.896, 8.443], [0.38, 10.285, 1.896], [8.974, 2.0, 9.558], [6.2, 9.564, 0.295], [4.75, 8.265, 2.246], [5.241, 5.324, 2.894], [3.011, 1.185, 3.514], [9.781, 9.644, 9.535], [3.473, 6.685, 4.153], [3.547, 2.846, 7.443], [10.157, 5.648, 5.78], [9.245, 8.777, 6.253], [8.106, 6.803, 4.665], [9.004, 6.853, 10.119], [2.25, 8.56, 2.689], [1.318, 5.207, 3.695], [10.226, 6.922, 7.849], [6.087, 3.145, 6.903], [6.23, 6.399, 0.212], [5.584, 6.342, 5.438]], "Si": [[0.133, 9.078, 5.121], [7.681, 9.239, 6.813], [4.227, 4.897, 1.679], [3.393, 0.307, 10.034], [6.794, 0.548, 4.311], [7.449, 3.813, 7.503], [4.927, 2.465, 0.263], [2.899, 9.042, 6.029], [5.557, 3.075, 5.336], [4.303, 0.45, 4.064], [2.868, 3.807, 6.327], [1.187, 1.267, 6.118], [1.911, 5.039, 2.226], [3.619, 6.289, 7.838], [7.918, 2.887, 3.299], [9.894, 3.702, 2.131], [7.812, 2.853, 10.307], [0.708, 8.764, 2.253], [6.028, 9.258, 1.942], [9.992, 6.283, 1.035], [2.585, 7.386, 0.505], [2.947, 8.382, 8.726], [4.594, 5.548, 4.412], [6.277, 0.285, 9.369], [6.325, 6.373, 6.888], [0.701, 0.021, 8.811], [8.525, 7.552, 3.268], [8.881, 1.383, 8.033], [3.633, 8.12, 3.423], [5.961, 5.154, 9.583]]}}, "run_times": ["melt and quench on the learned potential PET-MAD-S 1.6, 6 runs (96 to 101 atoms): 6,326 to 7,025 s each on 4 vCPUs (AMD EPYC).", "r²SCAN+rVV10 relaxation in VASP, 6 runs (96 to 101 atoms): 193 to 371 s each on 16 vCPUs (AMD EPYC).", "r²SCAN response to a field in VASP, 4 runs (96 to 101 atoms): 623 to 880 s each on 16 vCPUs (AMD EPYC).", "r²SCAN+rVV10 force constants in VASP, 4 runs (96 to 101 atoms): 361 to 723 s each on 16 vCPUs (AMD EPYC).", "r²SCAN+rVV10 elastic constants in VASP, 6 runs (96 to 101 atoms): 442 to 727 s each on 16 vCPUs (AMD EPYC, Intel Xeon).", "HSE06 levels in VASP, 4 runs (96 to 101 atoms): 84 to 139 s each on 16 vCPUs (AMD EPYC, Intel Xeon).", "r²SCAN optical spectrum in VASP, 4 runs (96 to 101 atoms): 421 to 645 s each on 16 vCPUs (AMD EPYC)."]}